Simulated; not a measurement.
{"fragment": "WOI", "formula": "WOI", "face": "tetragonal WSi₂(112)", "about": "Part of a network of reactions for the thermal atomic layer deposition of WSi2 on itself. The slab was cut from the crystal at rev-vdW-DF2's lattice (a = 3.226, c = 7.858 Å), and is 8.4 Å thick, with its lowest 57% of atoms held and Si outermost. In rev-vdW-DF2 it had the lowest surface energy of 19 endings of 9 low-index faces that aren't polar, each in its smallest cell, at chemical potentials midway between those of the film's equilibria with its two neighbouring solids. In rev-vdW-DF2's tests of this slab with Cl, CO and an adatom, a finer k-mesh than the energies' moved an energy of adsorption by up to 0.005 eV (0.3%), a wider cell (where the site was the same) by 0.04 eV (2.4%), and more held layers by 0.09 eV (5.5%), where the percentages are of those energies' mean size. Its outer atoms shift off their symmetric places, in patterns that lie within 0.02 eV a cell of one another. The film is taken to be this form of the crystal, though it may grow in another, or be amorphous.", "method": "Plane-wave PAW DFT. rev-vdW-DF2 made the structures and vibrations, from starts that learned potentials proposed, and r²SCAN+rVV10, optB88-vdW and RPBE are single points on those structures. optB88-vdW is close kin to rev-vdW-DF2, so their agreement shows little, and RPBE has no dispersion, so it binds large fragments too weakly. A star marks what is adsorbed. Each fragment is alone in its cell on a clean face, where a film that grows is crowded and rough. Energies are electronic, with no zero-point energy unless they say so. The slab is W24Si60, with its lowest 48 atoms held, in a cell of 1.24 nm² by 25 Å, with a dipole correction. Its k-mesh is 2×2 shifted for structures and 3×3 for energies, which are extrapolated from a Gaussian smearing of 0.2 eV. Each energy had a search for lower electronic states. rev-vdW-DF2's also tested for a magnet, and the other methods have spin only where it found one. Free molecules and solids were relaxed in rev-vdW-DF2 too, in cells and meshes of their own, and each method has one cutoff for them and the slab. Atoms count as bonded within 1.22 times the sum of their covalent radii plus 0.1 Å, and hollows of different stacking aren't told apart. Wavenumbers are with the slab held still, so by the reduced mass the stretch of a bond to one of its atoms is too low, by up to about half where that atom is much the lighter.", "search": "The learned potential PET-MAD relaxed 112 starts, which were made by docking it at random sites. It then tried 64 changes to the lowest. Another learned potential relaxed 144 more starts. DFT relaxed 4 of the proposed structures.", "known_errors": ["Against 9 binding energies of H, O and small molecules on Ru, Rh and Ir, derived from measurements, the mean absolute error was 0.33 eV (29% of the mean size) in rev-vdW-DF2, 0.49 (43%) in r²SCAN+rVV10, 0.33 (29%) in optB88-vdW and 0.29 (25%) in RPBE. In rev-vdW-DF2, all of them were too strong. RPBE's error is mostly that of NH₃ and two alkanes, which it binds too weakly or not at all. In rev-vdW-DF2, 7 differences between them of over 0.2 eV (0.61 on average) were 25% off, and 100% had the right sign. So rev-vdW-DF2 missed our pass mark (0.2 eV and 25%, with differences under 50% off and 85% right in sign). Trends between faces are barely tested. No measured case had a halogen, a precursor or a large ligand, or was on Mo or a compound.", "In all 26 whole reactions that were checked against tabulated enthalpies (of metal halides, carbonyls and RuO₄), all four methods put the way from the gaseous precursor to the film too far uphill, by a mean 1.6 to 1.9 eV a molecule (47% to 57% of the mean size). Their spread doesn't show this error, and how it's shared among the steps is unknown.", "A random 75 early fragments were searched again, about three times as hard and from another seed. In rev-vdW-DF2 that found a state over 0.1 eV lower (3% of a mean formation energy) in 6 of them, by at most 0.8 eV. The larger ones among them had had about 50 to 65 starts on PET-MAD, where later ones have 112."], "first_starts_that_became_something_else_on_PET-MAD": {"WO* + I*": 24, "WI* + O*": 1}, "adsorption_energy_eV": {"reaction": "WOI(g) → WOI*", "unpaired_electrons_in_the_gas": 3, "rev-vdW-DF2": -6.29, "r²SCAN+rVV10": -6.46, "optB88-vdW": -6.15, "RPBE": -5.05, "range": "1.41 eV, 24% of their mean size (0.31 eV without RPBE)", "signs": "agree"}, "formation_energy_eV": {"reaction": "W(solid) + HI(g) + H2O(g) → WOI* + 1.5 H2(g)", "rev-vdW-DF2": -2.19, "r²SCAN+rVV10": -2.39, "optB88-vdW": -2.35, "RPBE": -1.66, "range": "0.73 eV, 34% of their mean size (0.20 eV without RPBE)", "signs": "agree"}, "desorption": {"about": "Whole, by detailed balance with an ideal gas, assuming that every collision sticks with no barrier, on 15 sites a nm². It may react sooner. The adsorbate's atoms vibrate harmonically on a rigid slab, with imaginary modes and those under 50 cm⁻¹ raised to that, which understates the entropy of what is loosely bound.", "°C": [200, 300, 400], "rev-vdW-DF2_zero_point_change_on_adsorbing_eV": 0.04, "free_energy_of_adsorption_at_10_Pa_eV": {"rev-vdW-DF2": [-4.76, -4.45, -4.15], "r²SCAN+rVV10": [-4.93, -4.62, -4.32], "optB88-vdW": [-4.62, -4.32, -4.02], "RPBE": [-3.53, -3.22, -2.92]}, "log10_rate_constant_per_s": {"rev-vdW-DF2": [-47.1, -35.6, -27.5], "r²SCAN+rVV10": [-48.8, -37.0, -28.8], "optB88-vdW": [-45.6, -34.4, -26.5], "RPBE": [-33.9, -24.7, -18.3], "range": [14.9, 12.3, 10.5], "range_without_RPBE": [3.2, 2.6, 2.3]}}, "in_rev-vdW-DF2": {"bonded": "W to 5 Si and 2 W; O to 1 Si", "bonds_to_the_slab_Å": {"W1–Si(s)": [2.52, 2.55, 2.58, 2.65, 2.81], "W1–W(s)": [3.17, 3.34], "O3–Si(s)": [1.69]}, "own_bonds_Å": {"W1–I2": 2.67, "W1–O3": 1.94}, "bader_charge_e": -0.88, "bader_charges_e": {"W1": 0.81, "I2": -0.36, "O3": -1.33}, "work_function_eV": {"clean": 4.63, "with_it": 4.87}, "d_band_centre_of_the_bonded_atoms_when_clean_eV": -0.31, "largest_move_of_a_slab_atom_Å": 0.17, "wavenumbers_cm-1": "29 34 82 129 139 187 224 521 582", "poses_and_their_eV_above_it_on_the_structures_mesh": [["W to 5 Si and 2 W; O to 1 Si", 0.0], ["W to 3 Si and 1 W; O to 1 Si", 0.65]], "structure_Å": "W1 0.00 0.00 0.79; I2 0.02 1.54 2.96; O3 0.61 -1.71 1.48; Si(s) -0.07 0.07 -1.79; W(s) -0.85 2.53 -1.23; W(s) 2.37 -0.69 -1.21; Si(s) -1.68 -1.59 -0.51; Si(s) 1.51 1.66 -0.36; Si(s) -2.29 0.83 0.03; Si(s) 1.04 -2.50 0.05"}, "run_times": ["a search for a fragment's poses with the learned potential PET-MAD (87 atoms): 437 s on 16 vCPUs (AMD EPYC).", "relaxations with a learned potential, and not DFT (87 atoms): 18 s on one shared H100.", "rev-vdW-DF2 relaxation of a slab, 5 runs (84 to 87 atoms): 26 to 500 s each on 16 vCPUs (AMD EPYC, Intel Xeon).", "rev-vdW-DF2 single point on a slab, with a search for lower electronic states, 3 runs (84 to 87 atoms): 16 to 213 s each on 16 vCPUs (AMD EPYC).", "r²SCAN+rVV10 single point on a slab, with a search for lower electronic states, 2 runs (84 to 87 atoms): 82 to 94 s each on 16 vCPUs (AMD EPYC).", "optB88-vdW single point on a slab, with a search for lower electronic states, 2 runs (84 to 87 atoms): 29 to 48 s each on 16 vCPUs (AMD EPYC).", "RPBE single point on a slab, with a search for lower electronic states, 2 runs (84 to 87 atoms): 19 to 51 s each on 16 vCPUs (AMD EPYC).", "rev-vdW-DF2 force constants of an adsorbate by finite differences in the DFT code (87 atoms): 547 s on 16 vCPUs (Intel Xeon)."]}